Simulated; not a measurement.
{"formula": "RbTa3O6(TeO3)2", "space_group": "Pbcm", "property": "spin–orbit splittings at the band edges", "method": {"name": "r²SCAN with spin–orbit coupling", "program": "dft", "known_error": "In our tests on 11 semiconductors with no atom heavier than tellurium, r²SCAN's split-off energies were typically 5% under the measured ones (in Carrier and Wei, arXiv:cond-mat/0403409), while its gaps are usually too narrow, and its spin splittings have had only one test against measurement (Sakano et al., arXiv:1205.3005)."}, "notes": ["The bands, and so the gap, were made self-consistent with spin–orbit coupling, with no atom moved.", "The crystal has an inversion, which with time reversal keeps every level twofold, so no band's spins are split.", "Coordinates of k are in the reciprocal axes of the conventional cell.", "The remaining notes are on the crystal's structure and ground state.", "In a wide-gap oxide of Ti, V, Nb, Ta, Mo or W, the gap in r²SCAN is typically 0 to 15% below the measured edge of absorption, by our tests."], "values": {"r²SCAN_gap_without_the_coupling_eV": 3.4, "r²SCAN_gap_with_the_coupling_eV": 3.33, "valence_top_at": "zone-boundary point k = (0.5, 0, 0)", "conduction_bottom_at": "near k = (0, 0.25, 0)", "valence_spin_splitting_meV": 0, "valence_spin_splitting_coefficient_α_eV_Å": 0, "conduction_spin_splitting_meV": 0, "conduction_spin_splitting_coefficient_α_eV_Å": 0}, "structure": {"cell": {"a": 3.949, "b": 15.041, "c": 17.612}, "sites": [["Rb", "4d", 0.2149, 0.0749, 0.25], ["Ta", "4d", 0.2607, 0.7939, 0.25], ["Ta", "8e", 0.2543, 0.6505, 0.0695], ["Te", "8e", 0.3754, 0.0869, 0.5971], ["O", "4c", 0.7054, 0.25, 0], ["O", "4d", 0.2105, 0.3007, 0.25], ["O", "8e", 0.2149, 0.1459, 0.0675], ["O", "8e", 0.2855, 0.5682, 0.5237], ["O", "8e", 0.293, 0.708, 0.1679], ["O", "8e", 0.2958, 0.6042, 0.6737], ["O", "8e", 0.2966, 0.5309, 0.127]], "relaxed_in": "r²SCAN", "starting_structure": "a calculated one from the Materials Project"}, "ground_state": {"method": "r²SCAN", "program": "dft", "energy_above_hull_meV_per_atom": 0, "magnetic_order": "none"}, "notes_on_the_results": {"notes": ["Without the coupling, neither edge is a threefold level that lies clear of the other bands, so no split-off energy is given."]}, "run_times": {"this_property": ["r²SCAN+SOC single point with band energies (72 atoms, 10 k-points, with a search for the band edges over many further k-points): 3.9 min on 16 vCPUs (Intel Xeon)."]}}